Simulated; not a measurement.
{"material": "Nb₄N₅ on Cd₂SeTe(001)", "family": "metallic compounds on III–V and II–VI semiconductors", "design": {"semiconductor": "Cd2SeTe", "face": "(001)", "contact": "Nb4N5"}, "name": "Nb₄N₅ on Cd₂SeTe(001)", "semiconductor": "Cd2SeTe", "semiconductor_face": "(001)", "contact": "Nb4N5", "contact_structure": "relaxed from COD 1539323", "contact_space_group": "I4/m", "spin": "none, so any magnetic order is left out", "terminating_element": null, "segregated_element": null, "method": "Periodic cells of alternating semiconductor and contact, each with two interfaces and its own orientation of the contact, which takes the strain. The learned potential PET-MAD chose each cell's endings and arrangement. Our DFT code then relaxed all but the semiconductor's middle in r²SCAN (PAW, 480 eV). A barrier joins r²SCAN's Fermi level to the bulk's HSE06 band edges through the electrostatic potential in that middle, with spin–orbit coupling in the valence edge. It and the interface energy are means of the cell's two interfaces. The interface energy is against the bulk semiconductor and the strained contact, whose strain energy is the learned potential's, at the chemical potentials given, which are in the middle of any range that is left free, and against the pure element for any added atoms. That with no reservoir has each cell at the potentials that favour it least, of those that the two crystals allow with the difference between the two mixed elements held as given. A relaxation has settled once its forces are under 0.12 eV/Å and the next step promises under 0.03 eV, or once they are under 0.35 eV/Å and two steps have gained under 0.03 eV.", "check_against_measurements": {"summary": "This method failed its comparison with measurements on such contacts. Against 47 published barriers of cleanly laid contacts on III–V crystals, nearly all pure metals and two on an antimony-covered face, it was 0.30 eV off (root mean square), and 0.19 eV too low on average. The difference between two contacts on one crystal was 0.22 eV off, which is worse than the 0.17 eV of predicting none, though the difference between two semiconductors under one metal did beat that. These compounds, the ordered alloys and interface energies are unchecked. So these values are this method's, and aren't known to be a real contact's.", "properties": {}}, "notes": ["every interface is clean and at 0 K; the search lets the outer 3 to 4 Å of each crystal mix, which for a reactive metal can take up most or all of the contact, as that may be only 11 Å thick", "the search is short and can miss the lowest arrangement, and the barriers have no image lowering or band bending", "the k-mesh is shifted to leave out the zone's centre, so states at a band's very edge aren't sampled; a negative barrier means that the Fermi level lies in the band, and its size is rough", "VASP supplied the band edges' small steps from the k-mesh to the true extrema, and the spin–orbit shift", "the two mixed elements' chemical potentials differ as the energies of formation of CdSe and CdTe do, or as nearly as the contact allows", "Cd₂SeTe is an ordered crystal, which stands for the alloy with equal parts", "a parent compound's calculated gap is 0.2 to 0.4 eV too narrow, so this crystal's is probably narrower than the real alloy's", "the comparison with measurements above has no II–VI crystal; in a separate one, electron barriers on ZnS, ZnTe and CdTe were nearly 0.4 eV too low"], "caution": "Some of these results are doubtful; see the notes after them.", "electron_barrier_eV": 0.09, "hole_barrier_eV": 1.01, "hse06_band_gap_eV": 1.1, "interface_energy_J_per_m2": 1.21, "interface_energy_with_no_reservoir_J_per_m2": 1.67, "values_are": "means over the cells", "cells_without_a_result": 0, "barrier_standard_error_eV": 0.2, "barrier_standard_error_is": "from these cells' scatter", "chemical_potentials_against_the_elements_eV": {"Cd": -0.55, "Se": -0.95, "Te": -0.55, "Nb": -1.39, "N": -1.11}, "cells": [{"contact_face": "(001)", "contact_strains_percent": [3.4, 3.4], "area_angstrom2": 101.3, "formula": "Cd40N67Nb56Se25Te21", "electron_barrier_eV": 0.28, "hole_barrier_eV": 0.81, "interface_energy_J_per_m2": 1.13, "rough_electron_barriers_at_the_semiconductors_upper_and_lower_faces_from_the_field_in_its_middle_eV": [0.08, 0.48], "k_mesh": [4, 4, 1], "largest_force_eV_per_angstrom": 0.161, "relaxation_settled": false, "thickest_mixed_layer_angstrom": 0.0, "contact_atoms": 123, "contact_atoms_over_3.6_angstrom_from_the_semiconductors": 86, "structure_from_the_learned_potential": {"lattice_angstrom": [[-9.0, 4.501, 0.0], [-4.5, -9.002, 0.0], [1.769, 2.006, 43.15]], "species": ["Nb", "N", "N", "N", "N", "Nb", "Nb", "Nb", "N", "Nb", "Nb", "Nb", "N", "Nb", "N", "N", "N", "N", "Nb", "Nb", "N", "Nb", "Nb", "Nb", "Nb", "N", "N", "N", "N", "Nb", "N", "N", "N", "Nb", "Se", "Te", "Se", "Se", "Se", "Se", "Cd", "Cd", "Cd", "Cd", "Cd", "Te", "Te", "Te", "Te", "Te", "Cd", "Cd", "Cd", "Cd", "Cd", "Se", "Se", "Se", "Se", "Se", "Cd", "Cd", "Cd", "Cd", "Cd", "Te", "Te", "Te", "Te", "Te", "Cd", "Cd", "Cd", "Cd", "Cd", "Se", "Se", "Se", "Se", "Se", "Cd", "Cd", "Cd", "Cd", "Cd", "Te", "Te", "Te", "Te", "Te", "Cd", "Cd", "Cd", "Cd", "Cd", "Se", "Se", "Se", "Se", "Se", "Cd", "Cd", "Cd", "Cd", "Cd", "Te", "Te", "Te", "Te", "Te", "Cd", "Cd", "Cd", "Cd", "Cd", "Se", "Se", "Se", "Se", "Se", "Nb", "N", "N", "Nb", "N", "N", "Nb", "N", "Nb", "N", "N", "N", "N", "Nb", "Nb", "Nb", "Nb", "N", "N", "N", "Nb", "Nb", "Nb", "Nb", "Nb", "Nb", "Nb", "N", "N", "N", "Nb", "N", "N", "N", "N", "N", "N", "N", "N", "Nb", "Nb", "N", "N", "Nb", "Nb", "N", "N", "Nb", "Nb", "Nb", "Nb", "N", "N", "N", "N", "N", "N", "Nb", "Nb", "N", "N", "Nb", "Nb", "N", "N", "Nb", "Nb", "Nb", "Nb", "N", "N", "N", "N", "N", "N", "Nb", "Nb", "N", "N", "Nb", "Nb", "N", "N", "Nb", "Nb", "Nb", "Nb", "N", "N"], "cartesian_positions_angstrom": [[-1.88, -2.144, -18.852], [-6.393, -4.352, -18.829], [-6.454, 0.322, -18.81], [-8.727, -2.026, -18.828], [-4.102, -1.99, -18.803], [-8.616, -4.493, -18.857], [-6.222, 2.52, -18.824], [-8.857, 0.216, -18.836], [-10.814, -4.289, -18.755], [-4.02, -4.242, -18.826], [-4.23, 0.416, -18.831], [-6.469, -6.565, -18.82], [-8.637, -6.533, -18.878], [-10.978, -1.857, -18.794], [-4.182, -6.467, -18.712], [-8.667, 2.442, -18.698], [-10.934, 0.25, -18.819], [-1.986, 0.178, -18.681], [-4.543, -2.106, -16.881], [-8.581, -1.861, -16.89], [-10.813, -2.31, -16.811], [-8.496, 2.172, -16.751], [-6.555, -4.424, -16.788], [-2.247, 0.532, -16.732], [-6.343, 0.179, -16.747], [-6.532, 2.466, -16.747], [-4.4, -4.188, -16.715], [-6.53, -1.994, -16.73], [-8.559, 0.176, -16.7], [-4.024, -6.145, -16.663], [-8.594, -4.138, -16.705], [-4.222, 0.107, -16.696], [-6.281, -6.462, -16.628], [-10.531, -4.332, -16.636], [-13.242, -4.224, -15.726], [-2.075, -2.092, -15.521], [-11.552, -0.835, -14.47], [-6.39, 0.138, -14.078], [-10.268, -4.71, -14.02], [-6.539, -4.121, -14.002], [-4.001, -3.78, -13.112], [-6.957, 2.326, -12.7], [-11.237, -2.695, -12.669], [-6.964, -1.874, -12.515], [-6.876, -5.966, -12.195], [-9.331, 2.266, -11.246], [-4.505, -6.79, -10.964], [-4.656, 2.28, -10.892], [-4.582, -2.235, -10.907], [-9.138, -2.187, -10.835], [-8.976, 0.229, -9.368], [-9.014, 4.313, -9.393], [-4.455, -4.509, -9.235], [-9.02, -4.477, -9.194], [-4.404, 0.072, -9.198], [-11.318, -4.505, -7.805], [-11.209, 0.015, -7.793], [-6.74, -4.511, -7.787], [-6.743, 0.01, -7.832], [-2.188, -0.008, -7.776], [-6.75, 2.25, -6.324], [-11.251, -2.25, -6.324], [-6.75, -6.751, -6.324], [-6.75, -2.25, -6.324], [-2.25, -2.25, -6.324], [-4.5, 2.25, -4.631], [-9.0, -2.25, -4.631], [-4.5, -6.751, -4.631], [-4.5, -2.25, -4.631], [-9.0, 2.25, -4.631], [-9.0, -4.501, -2.94], [-9.0, 0.0, -2.94], [-4.5, -4.501, -2.94], [-4.5, 0.0, -2.94], [0.0, 0.0, -2.94], [-11.251, -4.501, -1.47], [-11.251, 0.0, -1.47], [-6.75, -4.501, -1.47], [-6.75, 0.0, -1.47], [-2.25, 0.0, -1.47], [-6.75, 2.25, 0.0], [-11.251, -2.25, 0.0], [-6.75, -6.751, 0.0], [-6.75, -2.25, 0.0], [-2.25, -2.25, 0.0], [-4.5, 2.25, 1.693], [-9.0, -2.25, 1.693], [-4.5, -6.751, 1.693], [-4.5, -2.25, 1.693], [-9.0, 2.25, 1.693], [-9.0, -4.501, 3.384], [-9.0, 0.0, 3.384], [-4.5, -4.501, 3.384], [-4.5, 0.0, 3.384], [0.0, 0.0, 3.384], [-11.251, -4.501, 4.854], [-11.251, 0.0, 4.854], [-6.75, -4.501, 4.854], [-6.75, 0.0, 4.854], [-2.25, 0.0, 4.854], [-6.75, 2.25, 6.324], [-11.251, -2.25, 6.324], [-6.75, -6.751, 6.324], [-6.75, -2.25, 6.324], [-2.25, -2.25, 6.324], [-4.501, 2.17, 8.026], [-9.007, -2.165, 8.042], [-4.488, -6.842, 8.065], [-4.505, -2.193, 8.042], [-9.001, 2.259, 8.002], [-9.727, -4.485, 9.324], [-3.77, -4.521, 9.384], [-8.81, 0.092, 9.803], [-0.11, -0.102, 9.856], [-4.502, -0.005, 9.882], [-2.291, 0.154, 11.243], [-10.998, 0.325, 11.216], [-11.387, -4.906, 11.225], [-6.71, -0.162, 11.279], [-4.792, -4.487, 13.171], [-11.187, -0.423, 13.763], [-9.15, -0.221, 13.783], [-0.131, -0.006, 13.801], [-2.176, -0.082, 13.886], [-11.354, -2.39, 13.772], [-9.232, -4.607, 13.858], [-7.188, 0.095, 13.889], [-4.638, 0.055, 13.915], [-11.475, -4.438, 13.885], [-6.903, -6.955, 13.93], [-6.919, -2.045, 13.951], [-2.718, -2.072, 13.976], [-6.658, 2.146, 13.999], [-9.05, -2.464, 14.013], [-4.747, -6.911, 13.998], [-4.761, -1.798, 14.041], [-9.046, -6.695, 14.07], [-2.502, -4.446, 15.825], [-9.189, 2.207, 15.976], [-6.87, -4.538, 16.004], [-2.23, -2.269, 15.937], [-9.285, 0.102, 15.95], [-9.034, -4.487, 15.993], [-6.863, -6.574, 16.0], [-6.915, -2.512, 15.991], [-0.062, -0.168, 15.988], [-7.158, 2.188, 15.986], [-4.703, -2.357, 15.963], [-4.636, -6.842, 15.947], [-9.151, -2.264, 15.949], [-4.698, -4.593, 15.998], [-11.333, -4.621, 15.944], [-7.079, -0.007, 15.977], [-4.598, 2.283, 15.995], [-2.258, -0.027, 15.987], [-4.658, -0.003, 18.091], [-11.396, -2.285, 18.052], [-4.619, -4.468, 18.046], [-6.733, 2.285, 18.074], [-4.546, 2.118, 18.097], [-2.4, -4.703, 18.013], [-6.974, -2.106, 18.081], [-0.171, 0.052, 18.098], [-9.233, -2.349, 18.042], [-2.578, -0.104, 18.08], [-6.824, -6.939, 18.1], [-9.179, -0.144, 18.07], [-4.756, -2.093, 18.093], [-11.45, -4.376, 18.068], [-4.553, -6.735, 18.034], [-6.734, 0.056, 18.068], [-9.243, -4.586, 18.107], [-2.585, -2.34, 18.036], [-6.89, -4.531, 20.167], [-9.179, 2.244, 20.141], [-2.305, -0.022, 20.148], [-9.1, -2.219, 20.172], [-6.908, -2.493, 20.154], [-0.084, -0.079, 20.184], [-4.656, 2.331, 20.174], [-2.463, -4.477, 20.14], [-7.146, 2.219, 20.15], [-4.71, -4.617, 20.128], [-4.65, -2.406, 20.152], [-11.357, -4.581, 20.171], [-6.916, -6.568, 20.165], [-9.25, 0.105, 20.146], [-2.231, -2.281, 20.135], [-9.037, -4.457, 20.17], [-7.043, -0.016, 20.133], [-4.714, -6.832, 20.195], [-4.672, -0.027, 22.216], [-11.405, -2.275, 22.306], [-4.552, -4.522, 22.222], [-6.769, 2.304, 22.207], [-4.577, 2.061, 22.234], [-2.354, -4.646, 22.29], [-6.959, -2.105, 22.209], [-0.225, 0.001, 22.292], [-9.311, -2.319, 22.274], [-2.561, -0.129, 22.221], [-6.848, -6.954, 22.228], [-9.12, -0.134, 22.248], [-4.734, -2.111, 22.242], [-11.478, -4.419, 22.308], [-4.518, -6.757, 22.341], [-6.797, 0.077, 22.227], [-9.276, -4.556, 22.258], [-2.548, -2.35, 22.213]]}, "structure_relaxed_in_r2scan": {"lattice_angstrom": [[-9.0, 4.501, 0.0], [-4.5, -9.002, 0.0], [1.706, 2.053, 43.171]], "species": ["Nb", "N", "N", "N", "N", "Nb", "Nb", "Nb", "N", "Nb", "Nb", "Nb", "N", "Nb", "N", "N", "N", "N", "Nb", "Nb", "N", "Nb", "Nb", "Nb", "Nb", "N", "N", "N", "N", "Nb", "N", "N", "N", "Nb", "Se", "Te", "Se", "Se", "Se", "Se", "Cd", "Cd", "Cd", "Cd", "Cd", "Te", "Te", "Te", "Te", "Te", "Cd", "Cd", "Cd", "Cd", "Cd", "Se", "Se", "Se", "Se", "Se", "Cd", "Cd", "Cd", "Cd", "Cd", "Te", "Te", "Te", "Te", "Te", "Cd", "Cd", "Cd", "Cd", "Cd", "Se", "Se", "Se", "Se", "Se", "Cd", "Cd", "Cd", "Cd", "Cd", "Te", "Te", "Te", "Te", "Te", "Cd", "Cd", "Cd", "Cd", "Cd", "Se", "Se", "Se", "Se", "Se", "Cd", "Cd", "Cd", "Cd", "Cd", "Te", "Te", "Te", "Te", "Te", "Cd", "Cd", "Cd", "Cd", "Cd", "Se", "Se", "Se", "Se", "Se", "Nb", "N", "N", "Nb", "N", "N", "Nb", "N", "Nb", "N", "N", "N", "N", "Nb", "Nb", "Nb", "Nb", "N", "N", "N", "Nb", "Nb", "Nb", "Nb", "Nb", "Nb", "Nb", "N", "N", "N", "Nb", "N", "N", "N", "N", "N", "N", "N", "N", "Nb", "Nb", "N", "N", "Nb", "Nb", "N", "N", "Nb", "Nb", "Nb", "Nb", "N", "N", "N", "N", "N", "N", "Nb", "Nb", "N", "N", "Nb", "Nb", "N", "N", "Nb", "Nb", "Nb", "Nb", "N", "N", "N", "N", "N", "N", "Nb", "Nb", "N", "N", "Nb", "Nb", "N", "N", "Nb", "Nb", "Nb", "Nb", "N", "N"], "cartesian_positions_angstrom": [[-1.721, -2.005, -18.891], [-6.31, -4.36, -18.805], [-6.365, 0.332, -18.8], [-8.614, -2.095, -18.836], [-3.976, -2.043, -18.794], [-8.527, -4.482, -18.842], [-6.212, 2.561, -18.851], [-8.758, 0.121, -18.833], [-10.752, -4.24, -18.77], [-3.776, -4.308, -18.816], [-4.156, 0.427, -18.812], [-6.525, -6.541, -18.797], [-8.623, -6.541, -18.912], [-10.843, -1.922, -18.8], [-4.093, -6.506, -18.706], [-8.538, 2.377, -18.718], [-10.764, 0.249, -18.833], [-1.9, 0.191, -18.689], [-4.453, -2.174, -16.892], [-8.492, -1.862, -16.855], [-10.634, -2.203, -16.711], [-8.383, 2.106, -16.73], [-6.534, -4.51, -16.755], [-2.21, 0.544, -16.733], [-6.258, 0.096, -16.73], [-6.415, 2.462, -16.704], [-4.293, -4.243, -16.754], [-6.414, -2.058, -16.716], [-8.52, 0.159, -16.689], [-3.589, -6.177, -16.635], [-8.534, -4.177, -16.682], [-4.15, 0.042, -16.68], [-6.375, -6.491, -16.602], [-10.46, -4.466, -16.664], [-13.135, -4.173, -15.881], [-1.966, -2.052, -15.499], [-11.443, -0.828, -14.358], [-6.562, 0.142, -14.088], [-10.212, -4.732, -14.001], [-6.464, -4.123, -14.008], [-3.959, -3.82, -13.049], [-6.948, 2.361, -12.67], [-11.229, -2.765, -12.629], [-6.986, -1.904, -12.501], [-6.893, -6.01, -12.259], [-9.312, 2.279, -11.207], [-4.524, -6.8, -10.958], [-4.638, 2.252, -10.874], [-4.58, -2.203, -10.911], [-9.138, -2.204, -10.789], [-8.983, 0.225, -9.342], [-8.999, 4.33, -9.356], [-4.461, -4.492, -9.248], [-9.0, -4.498, -9.172], [-4.408, 0.066, -9.145], [-11.301, -4.505, -7.788], [-11.222, 0.018, -7.788], [-6.723, -4.513, -7.772], [-6.746, 0.008, -7.813], [-2.177, -0.008, -7.756], [-6.75, 2.25, -6.324], [-11.251, -2.25, -6.324], [-6.75, -6.751, -6.324], [-6.75, -2.25, -6.324], [-2.25, -2.25, -6.324], [-4.5, 2.25, -4.631], [-9.0, -2.25, -4.631], [-4.5, -6.751, -4.631], [-4.5, -2.25, -4.631], [-9.0, 2.25, -4.631], [-9.0, -4.501, -2.94], [-9.0, 0.0, -2.94], [-4.5, -4.501, -2.94], [-4.5, 0.0, -2.94], [0.0, 0.0, -2.94], [-11.251, -4.501, -1.47], [-11.251, 0.0, -1.47], [-6.75, -4.501, -1.47], [-6.75, 0.0, -1.47], [-2.25, 0.0, -1.47], [-6.75, 2.25, 0.0], [-11.251, -2.25, 0.0], [-6.75, -6.751, 0.0], [-6.75, -2.25, 0.0], [-2.25, -2.25, 0.0], [-4.5, 2.25, 1.693], [-9.0, -2.25, 1.693], [-4.5, -6.751, 1.693], [-4.5, -2.25, 1.693], [-9.0, 2.25, 1.693], [-9.0, -4.501, 3.384], [-9.0, 0.0, 3.384], [-4.5, -4.501, 3.384], [-4.5, 0.0, 3.384], [0.0, 0.0, 3.384], [-11.251, -4.501, 4.854], [-11.251, 0.0, 4.854], [-6.75, -4.501, 4.854], [-6.75, 0.0, 4.854], [-2.25, 0.0, 4.854], [-6.75, 2.25, 6.324], [-11.251, -2.25, 6.324], [-6.75, -6.751, 6.324], [-6.75, -2.25, 6.324], [-2.25, -2.25, 6.324], [-4.502, 2.183, 8.038], [-8.997, -2.152, 8.023], [-4.5, -6.813, 8.058], [-4.499, -2.235, 8.047], [-8.997, 2.241, 8.005], [-9.67, -4.47, 9.344], [-3.758, -4.543, 9.46], [-8.8, 0.084, 9.834], [-0.122, -0.101, 9.822], [-4.542, -0.025, 9.864], [-2.315, 0.172, 11.213], [-10.972, 0.335, 11.26], [-11.407, -4.576, 11.207], [-6.711, -0.319, 11.281], [-4.69, -4.442, 13.235], [-11.133, -0.508, 13.761], [-9.094, -0.309, 13.812], [-0.111, -0.059, 13.758], [-2.095, -0.047, 13.821], [-11.3, -2.397, 13.805], [-9.14, -4.615, 13.833], [-7.108, 0.257, 13.88], [-4.731, 0.124, 13.922], [-11.533, -4.531, 13.89], [-6.857, -6.942, 13.882], [-6.847, -2.062, 13.952], [-2.749, -1.999, 13.977], [-6.681, 2.241, 13.882], [-8.854, -2.548, 13.998], [-4.642, -6.906, 13.98], [-4.775, -1.756, 14.072], [-8.952, -6.697, 14.013], [-2.411, -4.401, 15.804], [-9.184, 2.252, 16.004], [-6.784, -4.594, 16.02], [-2.254, -2.169, 15.939], [-9.156, 0.209, 15.918], [-8.919, -4.515, 15.966], [-6.922, -6.605, 15.978], [-6.894, -2.592, 16.0], [-0.031, -0.179, 15.998], [-7.105, 2.217, 15.964], [-4.657, -2.358, 16.0], [-4.654, -6.824, 15.927], [-9.092, -2.279, 15.955], [-4.532, -4.585, 16.048], [-11.298, -4.544, 15.928], [-6.983, 0.034, 15.95], [-4.63, 2.292, 15.982], [-2.22, 0.029, 15.957], [-4.636, 0.058, 18.079], [-11.343, -2.326, 18.052], [-4.624, -4.46, 18.07], [-6.732, 2.325, 18.061], [-4.518, 2.157, 18.106], [-2.414, -4.768, 18.042], [-6.918, -2.11, 18.042], [-0.153, 0.087, 18.112], [-9.186, -2.351, 17.99], [-2.511, -0.097, 18.09], [-6.778, -6.903, 18.12], [-9.124, -0.205, 18.054], [-4.672, -1.993, 18.135], [-11.471, -4.432, 17.985], [-4.482, -6.708, 18.013], [-6.816, 0.079, 18.058], [-9.252, -4.548, 18.115], [-2.512, -2.351, 17.988], [-6.769, -4.48, 20.18], [-9.203, 2.311, 20.136], [-2.308, 0.046, 20.192], [-8.928, -2.288, 20.157], [-6.79, -2.41, 20.152], [-0.05, -0.09, 20.248], [-4.712, 2.255, 20.158], [-2.366, -4.378, 20.133], [-7.089, 2.142, 20.155], [-4.541, -4.635, 20.078], [-4.564, -2.345, 20.191], [-11.407, -4.636, 20.174], [-6.975, -6.536, 20.189], [-9.123, 0.26, 20.144], [-2.391, -2.164, 20.069], [-8.868, -4.526, 20.186], [-6.916, -0.104, 20.146], [-4.694, -6.75, 20.191], [-4.642, -0.018, 22.25], [-11.341, -2.227, 22.285], [-4.448, -4.514, 22.28], [-6.742, 2.303, 22.232], [-4.548, 2.091, 22.205], [-2.305, -4.533, 22.433], [-6.922, -2.133, 22.241], [-0.183, -0.028, 22.268], [-9.292, -2.356, 22.318], [-2.552, -0.105, 22.231], [-6.791, -6.949, 22.273], [-9.105, -0.14, 22.197], [-4.674, -2.166, 22.312], [-11.454, -4.371, 22.323], [-4.426, -6.796, 22.355], [-6.75, 0.053, 22.195], [-9.268, -4.565, 22.218], [-2.472, -2.355, 22.277]]}}, {"contact_face": "(001)", "contact_strains_percent": [3.4, 3.4], "area_angstrom2": 101.3, "formula": "Cd46N68Nb56Se26Te25", "electron_barrier_eV": -0.11, "hole_barrier_eV": 1.21, "interface_energy_J_per_m2": 1.29, "rough_electron_barriers_at_the_semiconductors_upper_and_lower_faces_from_the_field_in_its_middle_eV": [0.17, -0.39], "k_mesh": [4, 4, 1], "largest_force_eV_per_angstrom": 0.174, "relaxation_settled": true, "thickest_mixed_layer_angstrom": 0.0, "contact_atoms": 124, "contact_atoms_over_3.6_angstrom_from_the_semiconductors": 90, "structure_from_the_learned_potential": {"lattice_angstrom": [[-9.0, -4.501, 0.0], [4.5, -9.002, 0.0], [-3.313, 1.369, 46.54]], "species": ["Nb", "N", "N", "Nb", "Nb", "N", "N", "N", "Nb", "N", "Nb", "Nb", "N", "Nb", "N", "N", "Nb", "N", "Nb", "Nb", "Nb", "Nb", "Nb", "Nb", "N", "N", "N", "N", "Nb", "Nb", "N", "N", "N", "N", "Se", "Se", "Se", "Se", "Se", "Cd", "Cd", "Cd", "Cd", "Cd", "Te", "Te", "Te", "Te", "Te", "Cd", "Cd", "Cd", "Cd", "Cd", "Se", "Se", "Se", "Se", "Se", "Cd", "Cd", "Cd", "Cd", "Cd", "Te", "Te", "Te", "Te", "Te", "Cd", "Cd", "Cd", "Cd", "Cd", "Se", "Se", "Se", "Se", "Se", "Cd", "Cd", "Cd", "Cd", "Cd", "Te", "Te", "Te", "Te", "Te", "Cd", "Cd", "Cd", "Cd", "Cd", "Se", "Se", "Se", "Se", "Se", "Cd", "Cd", "Cd", "Cd", "Cd", "Te", "Te", "Te", "Te", "Te", "Cd", "Cd", "Cd", "Cd", "Cd", "Se", "Se", "Se", "Se", "Se", "Cd", "Cd", "Cd", "Cd", "Cd", "Te", "Te", "Te", "Te", "Se", "Te", "Cd", "N", "N", "N", "N", "Nb", "N", "N", "Nb", "N", "N", "Nb", "Nb", "Nb", "Nb", "N", "Nb", "Nb", "N", "N", "Nb", "N", "Nb", "Nb", "Nb", "Nb", "N", "Nb", "N", "Nb", "N", "N", "N", "N", "N", "N", "Nb", "Nb", "Nb", "N", "N", "N", "N", "Nb", "Nb", "N", "N", "Nb", "Nb", "N", "N", "N", "N", "Nb", "Nb", "Nb", "Nb", "N", "N", "N", "N", "Nb", "Nb", "N", "N", "Nb", "Nb", "N", "N", "N", "N", "Nb", "Nb", "Nb", "Nb", "N", "N", "N", "N", "Nb", "Nb", "N", "N", "Nb", "Nb", "N", "N", "N", "N", "Nb", "Nb"], "cartesian_positions_angstrom": [[-2.759, -8.645, -18.979], [1.742, -6.234, -18.89], [-1.308, -6.932, -18.881], [-6.362, -6.188, -18.917], [0.318, -8.468, -18.911], [-8.026, -4.684, -18.862], [-5.01, -3.998, -18.868], [-1.798, -3.651, -18.847], [0.076, -4.695, -18.929], [2.23, -9.5, -18.803], [-2.211, -11.509, -18.888], [-5.758, -9.044, -18.883], [-4.443, -7.231, -18.768], [-0.546, -1.794, -18.861], [-4.085, -10.433, -18.731], [1.363, -3.208, -18.891], [-3.504, -2.358, -18.834], [-0.944, -9.984, -18.853], [1.591, -6.355, -16.98], [-1.249, -6.762, -16.932], [-4.919, -3.934, -16.906], [-7.964, -4.856, -16.874], [-4.149, -10.902, -16.764], [-4.411, -6.838, -16.793], [0.498, -8.031, -16.865], [-6.189, -5.801, -16.841], [-2.373, -11.933, -16.814], [-0.04, -5.114, -16.837], [2.142, -9.691, -16.732], [-1.801, -3.797, -16.754], [-3.128, -5.337, -16.758], [3.613, -7.773, -16.686], [-0.564, -1.682, -16.674], [-3.519, -2.378, -16.642], [-5.854, -9.065, -15.915], [-2.627, -8.283, -15.304], [-6.668, -4.485, -14.209], [1.593, -9.215, -14.132], [-1.35, -4.258, -14.111], [-2.262, -6.505, -13.144], [-2.284, -2.304, -12.72], [2.188, -7.463, -12.392], [-2.236, -11.727, -12.337], [-6.783, -6.248, -12.304], [-4.331, -6.762, -11.147], [-0.17, -6.764, -11.082], [-4.575, -11.206, -10.972], [-4.452, -2.273, -10.892], [-0.08, -2.175, -10.882], [0.028, -4.54, -9.334], [-0.063, -8.931, -9.283], [-4.433, -4.584, -9.271], [-4.519, -8.892, -9.28], [-4.508, -13.448, -9.168], [-6.751, -8.997, -7.839], [-6.708, -4.506, -7.823], [-2.292, -9.002, -7.815], [-2.205, -4.514, -7.814], [2.196, -8.985, -7.811], [2.25, -6.751, -6.324], [-6.75, -6.751, -6.324], [-2.25, -11.252, -6.324], [-2.25, -6.751, -6.324], [-2.25, -2.25, -6.324], [-4.5, -11.252, -4.631], [-4.5, -6.751, -4.631], [-4.5, -2.25, -4.631], [0.0, -6.751, -4.631], [0.0, -2.25, -4.631], [-4.5, -9.002, -2.94], [-4.5, -4.501, -2.94], [0.0, -9.002, -2.94], [0.0, -4.501, -2.94], [0.0, 0.0, -2.94], [-6.75, -9.002, -1.47], [-6.75, -4.501, -1.47], [-2.25, -9.002, -1.47], [-2.25, -4.501, -1.47], [2.25, -9.002, -1.47], [2.25, -6.751, 0.0], [-6.75, -6.751, 0.0], [-2.25, -11.252, 0.0], [-2.25, -6.751, 0.0], [-2.25, -2.25, 0.0], [-4.5, -11.252, 1.693], [-4.5, -6.751, 1.693], [-4.5, -2.25, 1.693], [0.0, -6.751, 1.693], [0.0, -2.25, 1.693], [-4.5, -9.002, 3.384], [-4.5, -4.501, 3.384], [0.0, -9.002, 3.384], [0.0, -4.501, 3.384], [0.0, 0.0, 3.384], [-6.75, -9.002, 4.854], [-6.75, -4.501, 4.854], [-2.25, -9.002, 4.854], [-2.25, -4.501, 4.854], [2.25, -9.002, 4.854], [2.25, -6.751, 6.324], [-6.75, -6.751, 6.324], [-2.25, -11.252, 6.324], [-2.25, -6.751, 6.324], [-2.25, -2.25, 6.324], [-4.518, -11.233, 8.013], [-4.498, -6.75, 8.034], [-4.498, -2.257, 8.012], [0.005, -6.737, 8.047], [0.007, -2.309, 8.013], [4.485, -9.022, 9.621], [-0.031, -9.014, 9.693], [-4.646, -9.001, 9.713], [-4.366, -4.496, 9.712], [0.039, -4.512, 9.774], [-6.724, -4.507, 11.022], [-2.348, -8.992, 11.099], [2.262, -9.113, 11.136], [-2.173, -4.394, 11.284], [2.223, -4.51, 11.384], [-2.139, -11.271, 12.477], [-2.235, -6.725, 12.535], [2.187, -6.929, 12.628], [-6.884, -6.573, 12.676], [-2.081, -2.145, 12.94], [-4.407, -11.629, 14.205], [-0.152, -7.605, 14.254], [-4.531, -2.365, 14.277], [-4.505, -6.315, 14.308], [0.166, -1.773, 14.415], [-0.028, -4.698, 14.652], [-4.646, -8.984, 14.703], [-6.605, -4.375, 17.043], [0.719, -9.362, 17.138], [-3.496, -3.767, 17.16], [-5.585, -10.475, 17.166], [-0.338, -11.046, 17.165], [-2.253, -10.363, 17.162], [-6.24, -7.236, 17.138], [-5.128, -5.477, 17.171], [3.937, -8.97, 17.208], [-2.462, -6.596, 17.216], [-8.125, -5.976, 17.273], [-1.734, -4.676, 17.26], [-3.887, -11.642, 17.268], [-0.754, -7.751, 17.272], [-0.098, -3.312, 17.358], [1.763, -4.659, 17.33], [2.166, -7.813, 17.397], [0.5, -6.382, 17.358], [-4.161, -8.594, 19.222], [-2.507, -9.946, 19.223], [-4.608, -5.497, 19.178], [-2.932, -6.947, 19.217], [-5.847, -7.335, 19.255], [0.835, -9.503, 19.31], [-3.321, -3.445, 19.309], [-2.027, -1.802, 19.389], [-5.416, -10.24, 19.305], [-1.098, -8.228, 19.229], [3.848, -9.211, 19.336], [-0.609, -11.18, 19.246], [-1.656, -4.891, 19.276], [-7.857, -6.009, 19.28], [-3.792, -11.789, 19.267], [1.706, -4.528, 19.304], [2.208, -7.7, 19.353], [-0.435, -3.065, 19.386], [1.655, -4.682, 21.385], [-0.689, -11.453, 21.36], [-2.868, -6.666, 21.335], [3.956, -8.91, 21.455], [-2.302, -9.931, 21.362], [-0.012, -3.278, 21.422], [-4.832, -5.447, 21.346], [1.908, -7.644, 21.411], [-6.478, -4.096, 21.374], [0.288, -6.348, 21.396], [-3.641, -11.727, 21.367], [-1.345, -5.079, 21.376], [-5.581, -10.527, 21.441], [-3.405, -3.771, 21.393], [-6.108, -7.25, 21.373], [0.598, -9.445, 21.416], [-1.075, -8.013, 21.401], [-7.742, -5.758, 21.366], [3.806, -9.248, 23.485], [-2.916, -6.93, 23.445], [-0.606, -11.208, 23.447], [1.654, -4.465, 23.498], [-4.574, -5.462, 23.452], [2.204, -7.758, 23.506], [-2.566, -9.852, 23.452], [-0.279, -3.186, 23.516], [-4.226, -8.564, 23.468], [-1.961, -1.872, 23.463], [-5.928, -7.263, 23.471], [0.88, -9.565, 23.471], [-7.846, -6.0, 23.482], [-1.078, -8.198, 23.481], [-3.845, -11.677, 23.507], [-1.637, -4.982, 23.459], [-3.273, -3.488, 23.463], [-5.47, -10.208, 23.507], [1.584, -4.628, 25.631], [-0.611, -11.357, 25.559], [-2.801, -6.654, 25.569], [4.01, -8.902, 25.552], [-2.32, -9.942, 25.538], [-0.107, -3.16, 25.598], [-4.856, -5.411, 25.549], [1.846, -7.654, 25.59], [-6.455, -4.089, 25.558], [0.269, -6.346, 25.576], [-3.528, -11.779, 25.566], [-1.335, -5.016, 25.558], [-5.685, -10.533, 25.575], [-3.386, -3.785, 25.554], [-6.078, -7.276, 25.567], [0.64, -9.497, 25.542], [-1.07, -8.072, 25.588], [-7.781, -5.824, 25.632]]}, "structure_relaxed_in_r2scan": {"lattice_angstrom": [[-9.0, -4.501, 0.0], [4.5, -9.002, 0.0], [-3.361, 1.467, 46.485]], "species": ["Nb", "N", "N", "Nb", "Nb", "N", "N", "N", "Nb", "N", "Nb", "Nb", "N", "Nb", "N", "N", "Nb", "N", "Nb", "Nb", "Nb", "Nb", "Nb", "Nb", "N", "N", "N", "N", "Nb", "Nb", "N", "N", "N", "N", "Se", "Se", "Se", "Se", "Se", "Cd", "Cd", "Cd", "Cd", "Cd", "Te", "Te", "Te", "Te", "Te", "Cd", "Cd", "Cd", "Cd", "Cd", "Se", "Se", "Se", "Se", "Se", "Cd", "Cd", "Cd", "Cd", "Cd", "Te", "Te", "Te", "Te", "Te", "Cd", "Cd", "Cd", "Cd", "Cd", "Se", "Se", "Se", "Se", "Se", "Cd", "Cd", "Cd", "Cd", "Cd", "Te", "Te", "Te", "Te", "Te", "Cd", "Cd", "Cd", "Cd", "Cd", "Se", "Se", "Se", "Se", "Se", "Cd", "Cd", "Cd", "Cd", "Cd", "Te", "Te", "Te", "Te", "Te", "Cd", "Cd", "Cd", "Cd", "Cd", "Se", "Se", "Se", "Se", "Se", "Cd", "Cd", "Cd", "Cd", "Cd", "Te", "Te", "Te", "Te", "Se", "Te", "Cd", "N", "N", "N", "N", "Nb", "N", "N", "Nb", "N", "N", "Nb", "Nb", "Nb", "Nb", "N", "Nb", "Nb", "N", "N", "Nb", "N", "Nb", "Nb", "Nb", "Nb", "N", "Nb", "N", "Nb", "N", "N", "N", "N", "N", "N", "Nb", "Nb", "Nb", "N", "N", "N", "N", "Nb", "Nb", "N", "N", "Nb", "Nb", "N", "N", "N", "N", "Nb", "Nb", "Nb", "Nb", "N", "N", "N", "N", "Nb", "Nb", "N", "N", "Nb", "Nb", "N", "N", "N", "N", "Nb", "Nb", "Nb", "Nb", "N", "N", "N", "N", "Nb", "Nb", "N", "N", "Nb", "Nb", "N", "N", "N", "N", "Nb", "Nb"], "cartesian_positions_angstrom": [[-2.711, -8.636, -18.984], [1.644, -6.475, -18.877], [-1.281, -6.991, -18.86], [-6.504, -6.289, -18.88], [0.348, -8.536, -18.88], [-8.088, -4.733, -18.806], [-5.008, -4.199, -18.844], [-1.846, -3.709, -18.846], [-0.004, -4.965, -18.884], [2.232, -9.72, -18.84], [-2.102, -11.677, -18.849], [-5.942, -9.217, -18.898], [-4.578, -7.461, -18.813], [-0.346, -2.059, -18.838], [-4.046, -10.455, -18.733], [1.316, -3.416, -18.891], [-3.769, -2.359, -18.834], [-0.988, -10.031, -18.88], [1.566, -6.469, -16.909], [-1.29, -6.894, -16.849], [-4.977, -3.969, -16.86], [-8.009, -5.057, -16.833], [-4.188, -11.049, -16.813], [-4.345, -6.94, -16.832], [0.438, -8.198, -16.785], [-6.148, -5.923, -16.831], [-2.422, -12.048, -16.79], [-0.033, -5.196, -16.732], [2.005, -9.677, -16.799], [-1.668, -3.899, -16.773], [-3.107, -5.443, -16.77], [3.519, -7.883, -16.745], [-0.591, -1.906, -16.719], [-3.531, -2.437, -16.683], [-5.817, -9.145, -15.975], [-2.684, -8.287, -15.138], [-6.644, -4.562, -14.223], [1.617, -9.17, -14.112], [-1.438, -4.265, -14.077], [-2.278, -6.518, -13.114], [-2.283, -2.264, -12.736], [2.213, -7.472, -12.346], [-2.216, -11.768, -12.405], [-6.779, -6.264, -12.296], [-4.342, -6.769, -11.077], [-0.151, -6.763, -11.042], [-4.527, -11.203, -10.963], [-4.466, -2.268, -10.884], [-0.079, -2.202, -10.857], [0.027, -4.554, -9.301], [-0.061, -8.941, -9.272], [-4.442, -4.566, -9.263], [-4.512, -8.914, -9.249], [-4.498, -13.457, -9.176], [-6.747, -9.0, -7.81], [-6.71, -4.504, -7.796], [-2.282, -9.004, -7.788], [-2.214, -4.511, -7.793], [2.208, -8.986, -7.799], [2.25, -6.751, -6.324], [-6.75, -6.751, -6.324], [-2.25, -11.252, -6.324], [-2.25, -6.751, -6.324], [-2.25, -2.25, -6.324], [-4.5, -11.252, -4.631], [-4.5, -6.751, -4.631], [-4.5, -2.25, -4.631], [0.0, -6.751, -4.631], [0.0, -2.25, -4.631], [-4.5, -9.002, -2.94], [-4.5, -4.501, -2.94], [0.0, -9.002, -2.94], [0.0, -4.501, -2.94], [0.0, 0.0, -2.94], [-6.75, -9.002, -1.47], [-6.75, -4.501, -1.47], [-2.25, -9.002, -1.47], [-2.25, -4.501, -1.47], [2.25, -9.002, -1.47], [2.25, -6.751, 0.0], [-6.75, -6.751, 0.0], [-2.25, -11.252, 0.0], [-2.25, -6.751, 0.0], [-2.25, -2.25, 0.0], [-4.5, -11.252, 1.693], [-4.5, -6.751, 1.693], [-4.5, -2.25, 1.693], [0.0, -6.751, 1.693], [0.0, -2.25, 1.693], [-4.5, -9.002, 3.384], [-4.5, -4.501, 3.384], [0.0, -9.002, 3.384], [0.0, -4.501, 3.384], [0.0, 0.0, 3.384], [-6.75, -9.002, 4.854], [-6.75, -4.501, 4.854], [-2.25, -9.002, 4.854], [-2.25, -4.501, 4.854], [2.25, -9.002, 4.854], [2.25, -6.751, 6.324], [-6.75, -6.751, 6.324], [-2.25, -11.252, 6.324], [-2.25, -6.751, 6.324], [-2.25, -2.25, 6.324], [-4.514, -11.242, 7.999], [-4.498, -6.739, 8.015], [-4.497, -2.263, 8.006], [0.005, -6.731, 8.029], [0.003, -2.308, 8.003], [4.487, -9.026, 9.64], [-0.028, -9.009, 9.691], [-4.642, -8.998, 9.699], [-4.371, -4.498, 9.738], [0.016, -4.512, 9.788], [-6.728, -4.484, 11.017], [-2.341, -8.945, 11.071], [2.254, -9.087, 11.123], [-2.184, -4.396, 11.289], [2.228, -4.494, 11.325], [-2.152, -11.201, 12.463], [-2.251, -6.716, 12.593], [2.194, -6.881, 12.625], [-6.853, -6.567, 12.671], [-2.123, -2.097, 12.954], [-4.402, -11.644, 14.143], [-0.121, -7.681, 14.242], [-4.56, -2.514, 14.239], [-4.534, -6.421, 14.339], [0.157, -1.8, 14.371], [0.038, -4.697, 14.577], [-4.788, -9.06, 14.947], [-6.704, -4.416, 17.002], [0.646, -9.428, 17.08], [-3.552, -3.784, 17.113], [-5.628, -10.429, 17.059], [-0.382, -11.073, 17.09], [-2.331, -10.4, 17.082], [-6.304, -7.245, 17.099], [-5.22, -5.503, 17.123], [3.797, -9.002, 17.118], [-2.543, -6.627, 17.186], [-8.273, -5.939, 17.187], [-1.751, -4.676, 17.219], [-3.996, -11.651, 17.173], [-0.831, -7.761, 17.178], [-0.19, -3.283, 17.276], [1.678, -4.699, 17.245], [2.042, -7.766, 17.291], [0.351, -6.317, 17.306], [-4.206, -8.65, 19.195], [-2.569, -10.053, 19.14], [-4.661, -5.549, 19.136], [-2.959, -7.01, 19.177], [-5.895, -7.405, 19.194], [0.767, -9.489, 19.261], [-3.345, -3.444, 19.236], [-2.111, -1.777, 19.355], [-5.52, -10.25, 19.238], [-1.149, -8.282, 19.142], [3.765, -9.192, 19.28], [-0.656, -11.172, 19.226], [-1.701, -4.94, 19.228], [-7.943, -5.997, 19.21], [-3.911, -11.811, 19.21], [1.613, -4.538, 19.256], [2.128, -7.685, 19.276], [-0.528, -3.065, 19.319], [1.533, -4.657, 21.294], [-0.748, -11.501, 21.355], [-2.95, -6.669, 21.263], [3.855, -8.921, 21.42], [-2.342, -9.945, 21.296], [-0.088, -3.248, 21.363], [-4.924, -5.438, 21.261], [1.827, -7.65, 21.367], [-6.564, -4.116, 21.311], [0.204, -6.377, 21.325], [-3.72, -11.731, 21.33], [-1.403, -5.072, 21.299], [-5.667, -10.538, 21.388], [-3.468, -3.83, 21.322], [-6.238, -7.229, 21.306], [0.533, -9.439, 21.384], [-1.178, -8.046, 21.338], [-7.874, -5.759, 21.239], [3.666, -9.304, 23.45], [-2.962, -6.988, 23.337], [-0.721, -11.217, 23.427], [1.61, -4.522, 23.439], [-4.668, -5.5, 23.379], [2.116, -7.779, 23.436], [-2.646, -9.878, 23.382], [-0.234, -3.415, 23.502], [-4.309, -8.531, 23.407], [-2.015, -1.94, 23.417], [-6.091, -7.12, 23.506], [0.812, -9.614, 23.442], [-7.958, -6.029, 23.431], [-1.147, -8.24, 23.45], [-3.93, -11.708, 23.441], [-1.689, -4.992, 23.415], [-3.386, -3.443, 23.388], [-5.472, -10.195, 23.449], [1.385, -4.748, 25.522], [-0.685, -11.468, 25.524], [-2.919, -6.707, 25.481], [3.91, -8.927, 25.518], [-2.373, -9.999, 25.513], [-0.185, -3.194, 25.564], [-4.889, -5.44, 25.51], [1.931, -7.802, 25.605], [-6.525, -4.037, 25.514], [0.196, -6.436, 25.547], [-3.792, -11.65, 25.575], [-1.455, -5.065, 25.548], [-5.732, -10.558, 25.527], [-3.424, -3.803, 25.472], [-6.184, -7.325, 25.521], [0.521, -9.499, 25.512], [-1.154, -8.005, 25.556], [-7.688, -5.697, 25.512]]}}], "notes_on_the_results": {"notes": ["in cells 1 and 2 the two interfaces together are rich in the semiconductor's anions, as the search could choose among a face's endings and add atoms; a real contact with fewer to draw on could have another barrier", "the relaxation of cell 1 stopped before it had settled, so those values aren't a fully relaxed interface's", "at electron barriers under 0.14 eV the Fermi level is inside r²SCAN's own conduction band, whose electrons may hold the barrier up", "the search could add or remove atoms at the chemical potentials given, as if from a reservoir, and the interface energy includes what that gained; had the two crystals been their only source, with pure elements left over or the alloy's proportions shifted, the same cells would give 1.67 J/m², or less if those elements reacted in turn", "along (001) this ordered alloy is a stack of pure planes, and the search tried only three of each face's four endings, so which parent compound's layer meets the contact, and a surplus of up to a plane, may come from that limit or from only a slight preference"]}, "run_times": ["structure search with the learned potential PET-MAD, 2 runs (209 to 221 atoms): 639 to 1,361 s each on 16 vCPUs (AMD EPYC, Intel Xeon).", "r²SCAN relaxation in our DFT code, 2 runs (209 to 221 atoms): 1,045 to 1,148 s each on 60 vCPUs (AMD EPYC).", "r²SCAN single point in our DFT code (209 atoms): 1,609 s on 60 vCPUs (Intel Xeon).", "r²SCAN single point in our DFT code (221 atoms): 369 s on 60 vCPUs (AMD EPYC)."]}